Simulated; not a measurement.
{"material": "amorphous SiO₂/largely crystalline HfO₂ with an oxide layer of 75% Lu and 25% Ca", "family": "dipole layers between amorphous silica and largely crystalline hafnia", "design": {"dopant": "Ca", "codopant": "Lu", "share": 75}, "added_cations_1e14_per_cm2": {"Ca": 1.81, "Lu": 5.44}, "method": "Learned potentials made this structure. NEP89 quenched the two films, and PET-MAD relaxed them, and then, with every mass set to 25 u, melted the middle of the stack at 5000 K, held it at 3200 K for 4.5 ps, cooled it to 1400 K in 9 ps and then to 100 K, and relaxed it. r²SCAN at 500 eV (PAW, Γ point, dipole correction) then relaxed it for up to 12 steps, towards 0.12 eV/Å. Atoms tagged 0 stayed where the potentials put them, and those tagged 2 moved as one body. The undoped stacks' and crystalline oxides' values were calculated beforehand in the DFT code, with the same PAW files. A threshold shift is the vacuum step of a blank, which is the same stack with a layer of HfO₂, less this stack's.", "check_against_measurements": "This method missed its check: for six elements, differences between mean shifts were 0.32 V off, where 0.25 was allowed and predicting no change gives 0.44. That supports a large change's direction, and not its size. The other quantities are unchecked. No measured shift was compared for Ca. No measured shift was compared for Lu.", "limits": "There is no silicon channel, gate metal or fixed charge, and the layer was put at the interface by hand. The potentials have no explicit long-range electrostatics. PET-MAD's energies favour large dipoles more than r²SCAN's do, so it probably exaggerates differences between layers. The slab's free faces can set its gap. The melt's height is fixed by an assumed volume for each oxide, which the added thickness mostly repeats.", "note": "This is one small glass. Its step scatters from glass to glass by 0.6 to 1.2 V, depending on the layer, so only the mean of many is a prediction. A state's shares are as the DFT code divides it among the atoms, and another division would give other shares.", "zero_of_the_shifts": "The blank only adds HfO₂ to HfO₂, which should shift nothing, yet its vacuum step lies 0.26 ± 0.05 V from that of the stack with no layer, for an unknown cause. So the zero of these shifts is unsure by about that much, and those from the blank were mostly more negative than the measured ones.", "threshold_shift_of_all_cells_V": {"mean": -0.442, "standard_error": 0.078, "cells": 128, "mean_from_the_stack_with_no_layer": -0.178}, "r2SCAN": {"vacuum_step_hafnia_less_silica_eV": -0.399, "slab_gap_eV": 4.02, "highest_filled_state_shares": {"O": 0.9, "Si": 0.0, "Hf": 0.02, "Lu": 0.08, "Ca": 0.0}, "lowest_empty_state_shares": {"O": 0.45, "Si": 0.02, "Hf": 0.51, "Lu": 0.01, "Ca": 0.0}, "threshold_shift_V": -1.209, "largest_force_left_eV_per_angstrom": 0.617, "dopants": {"Ca": {"effective_coordination_number": 4.93, "oxygen_bond_angstrom": 2.399, "share_of_its_oxygens_on_Si": 0.78, "share_of_its_oxygens_on_Hf": 0.33}, "Lu": {"effective_coordination_number": 5.29, "oxygen_bond_angstrom": 2.188, "share_of_its_oxygens_on_Si": 0.54, "share_of_its_oxygens_on_Hf": 0.5}}, "Si_O_Si_bridges": 42, "oxygens_on_one_Si": 13, "O_O_bonds": 0}, "structure_from_the_learned_potentials": {"cell_angstrom": [10.5, 10.5, 29.0], "elements": "O O O Si O Si O Si O O O Si Si O Si O Si O O Si O O O Si Si O O O Si Si O Si O Si O Si O Si O Si O O Si O Si O O O O Si O O O O O O O O O O Si O Si O Si O O O O O Si O Hf Hf O Hf O O O O O O Hf O Hf Hf O Hf O Hf O O O O O Hf Hf Hf O O Hf O Hf O O O O Hf Hf O O O Hf O O O Hf O O Hf O O O Hf O O O O O O Hf O Hf O O O Hf O O Hf O O Hf O O Lu Lu Lu O O O O Ca O O Lu Lu O O O O Lu Ca", "tags": "1110100110100011111010010000001110010101011001001011010100111100100011102221121221221211112211121112121211212121221211222122212121112122121212211111111111111111111", "positions_angstrom": [[2.454, 6.255, 10.098], [5.95, 0.48, 12.43], [4.638, 0.277, 9.975], [3.048, 6.274, 8.566], [5.545, 5.508, 9.496], [3.704, 4.766, 6.101], [3.866, 1.414, 7.611], [4.54, 0.526, 11.61], [3.684, 9.909, 12.424], [5.513, 8.206, 5.486], [7.719, 3.438, 12.771], [8.765, 9.824, 6.419], [5.03, 0.634, 8.428], [2.208, 0.648, 5.662], [2.772, 8.94, 13.369], [5.801, 7.686, 13.13], [5.598, 7.064, 9.088], [8.125, 7.727, 12.265], [8.479, 1.564, 9.949], [8.962, 6.721, 6.61], [3.332, 4.448, 12.456], [8.94, 5.704, 7.89], [10.147, 10.12, 5.574], [1.907, 7.567, 10.911], [7.987, 1.631, 8.405], [7.657, 6.452, 5.639], [0.04, 3.918, 9.047], [5.44, 9.821, 7.536], [5.764, 9.775, 5.929], [8.961, 4.293, 8.686], [0.42, 7.312, 11.44], [6.652, 7.305, 11.809], [1.424, 1.331, 9.141], [3.611, 1.467, 6.011], [2.461, 5.691, 5.498], [8.184, 4.325, 14.032], [8.666, 0.412, 7.608], [9.662, 1.079, 10.915], [1.766, 6.825, 7.745], [1.162, 10.195, 9.254], [6.324, 6.992, 7.683], [7.885, 4.364, 9.936], [3.689, 3.39, 11.332], [6.371, 1.542, 8.478], [6.106, 6.777, 6.078], [8.698, 3.063, 15.033], [8.414, 3.063, 7.756], [5.112, 5.533, 5.675], [2.005, 9.018, 10.058], [1.471, 6.856, 6.136], [6.259, 7.885, 10.328], [10.322, 10.206, 10.249], [4.819, 0.511, 5.334], [3.65, 1.85, 11.848], [8.879, 8.308, 7.015], [5.298, 3.46, 10.857], [3.632, 4.993, 7.721], [3.628, 3.132, 5.688], [1.227, 9.413, 13.664], [0.211, 2.308, 11.127], [10.035, 2.583, 15.843], [6.489, 5.667, 11.813], [1.202, 9.896, 6.081], [1.726, 8.403, 5.601], [6.391, 4.627, 10.554], [1.096, 9.805, 7.685], [4.09, 7.516, 8.764], [7.354, 10.024, 5.602], [9.155, 0.488, 12.316], [2.495, 3.473, 10.165], [1.068, 2.812, 9.809], [10.402, 6.494, 5.868], [4.111, 9.451, 23.232], [9.368, 9.446, 23.244], [5.258, 0.698, 23.666], [0.494, 0.907, 18.223], [10.039, 9.509, 17.858], [0.331, 2.446, 21.847], [7.197, 5.909, 17.863], [5.583, 5.95, 21.847], [5.254, 4.201, 23.661], [1.671, 10.452, 16.851], [4.107, 5.947, 23.231], [8.114, 2.446, 21.661], [0.239, 9.47, 15.595], [1.449, 0.698, 22.129], [6.899, 4.285, 20.007], [0.457, 7.641, 18.285], [9.431, 7.792, 19.682], [8.349, 5.992, 19.547], [0.334, 9.448, 21.849], [8.109, 5.95, 21.66], [9.37, 0.888, 19.446], [9.391, 4.087, 19.777], [0.816, 3.526, 15.474], [1.444, 7.697, 22.125], [5.738, 4.413, 18.192], [0.425, 4.182, 18.51], [6.94, 7.712, 19.871], [2.818, 0.703, 23.605], [2.68, 4.166, 16.337], [0.011, 7.692, 23.659], [3.106, 5.773, 19.557], [5.253, 7.698, 23.662], [4.211, 3.972, 19.445], [1.555, 0.768, 19.854], [8.072, 0.698, 23.622], [6.07, 7.749, 17.84], [4.108, 2.447, 23.234], [1.825, 2.646, 17.893], [2.856, 5.944, 21.642], [4.589, 3.837, 16.623], [1.445, 4.196, 22.127], [2.862, 9.459, 21.644], [2.043, 5.401, 17.78], [5.589, 9.451, 21.852], [8.061, 2.459, 19.586], [4.774, 6.234, 18.567], [2.814, 4.199, 23.6], [9.366, 2.444, 23.244], [0.329, 5.945, 21.844], [9.305, 8.684, 14.478], [8.068, 7.698, 23.617], [6.699, 4.198, 22.143], [0.01, 4.195, 23.661], [4.284, 8.519, 17.713], [2.861, 2.446, 21.643], [10.173, 0.995, 15.65], [2.814, 7.7, 23.594], [6.966, 0.747, 20.056], [8.311, 9.566, 19.529], [6.939, 2.707, 17.916], [9.363, 5.944, 23.243], [6.923, 5.148, 14.65], [8.068, 4.197, 23.617], [8.118, 9.456, 21.661], [3.571, 10.055, 16.845], [0.015, 0.695, 23.664], [1.818, 7.402, 19.726], [6.703, 0.699, 22.146], [0.914, 7.811, 16.357], [5.588, 2.448, 21.853], [6.698, 7.699, 22.144], [1.653, 4.274, 20.061], [6.418, 7.967, 15.821], [7.61, 1.457, 13.398], [3.262, 2.084, 19.493], [9.88, 8.866, 12.398], [9.36, 5.444, 13.92], [2.816, 5.424, 14.919], [3.529, 8.825, 14.78], [2.733, 7.608, 12.372], [4.769, 5.593, 13.826], [9.797, 2.683, 17.508], [4.737, 0.504, 15.613], [7.865, 7.102, 14.519], [6.337, 0.881, 17.028], [7.187, 0.389, 15.097], [4.362, 0.831, 18.175], [9.942, 5.908, 18.09], [7.109, 9.563, 17.943], [5.626, 9.55, 14.35], [1.206, 5.277, 13.438]]}, "structure_after_r2SCAN": {"cell_angstrom": [10.5, 10.5, 29.0], "elements": "O O O Si O Si O Si O O O Si Si O Si O Si O O Si O O O Si Si O O O Si Si O Si O Si O Si O Si O Si O O Si O Si O O O O Si O O O O O O O O O O Si O Si O Si O O O O O Si O Hf Hf O Hf O O O O O O Hf O Hf Hf O Hf O Hf O O O O O Hf Hf Hf O O Hf O Hf O O O O Hf Hf O O O Hf O O O Hf O O Hf O O O Hf O O O O O O Hf O Hf O O O Hf O O Hf O O Hf O O Lu Lu Lu O O O O Ca O O Lu Lu O O O O Lu Ca", "tags": "1110100110100011111010010000001110010101011001001011010100111100100011102221121221221211112211121112121211212121221211222122212121112122121212211111111111111111111", "positions_angstrom": [[2.44, 6.294, 10.095], [5.952, 0.769, 12.252], [4.56, 0.326, 9.939], [3.048, 6.274, 8.566], [5.697, 5.532, 9.63], [3.704, 4.766, 6.101], [3.866, 1.414, 7.611], [4.503, 0.714, 11.529], [3.751, 10.077, 12.43], [5.513, 8.206, 5.486], [7.416, 3.763, 12.278], [8.765, 9.824, 6.419], [5.03, 0.634, 8.428], [2.208, 0.648, 5.662], [2.709, 9.114, 13.251], [5.609, 7.965, 12.964], [5.607, 7.032, 9.096], [7.945, 8.208, 12.194], [8.498, 1.592, 9.935], [8.962, 6.721, 6.61], [3.227, 4.57, 12.458], [8.94, 5.704, 7.89], [10.147, 10.12, 5.574], [1.907, 7.645, 10.847], [7.987, 1.631, 8.405], [7.657, 6.452, 5.639], [0.04, 3.918, 9.047], [5.44, 9.821, 7.536], [5.764, 9.775, 5.929], [8.961, 4.293, 8.686], [0.426, 7.347, 11.397], [6.544, 7.61, 11.7], [1.445, 1.379, 9.113], [3.611, 1.467, 6.011], [2.461, 5.691, 5.498], [7.894, 4.735, 13.536], [8.666, 0.412, 7.608], [9.69, 1.118, 10.885], [1.766, 6.825, 7.745], [1.184, 10.25, 9.23], [6.324, 6.992, 7.683], [7.96, 4.39, 9.961], [3.65, 3.533, 11.334], [6.371, 1.542, 8.478], [6.106, 6.777, 6.078], [8.49, 3.49, 14.486], [8.414, 3.063, 7.756], [5.112, 5.533, 5.675], [2.029, 9.082, 10.012], [1.471, 6.856, 6.136], [6.19, 8.087, 10.196], [10.35, 10.25, 10.229], [4.819, 0.511, 5.334], [3.527, 1.967, 11.767], [8.879, 8.308, 7.015], [5.241, 3.597, 10.931], [3.632, 4.993, 7.721], [3.628, 3.132, 5.688], [1.19, 9.69, 13.449], [0.237, 2.344, 11.115], [9.844, 2.974, 15.271], [6.608, 5.984, 11.801], [1.202, 9.896, 6.081], [1.726, 8.403, 5.601], [6.544, 4.634, 10.826], [1.096, 9.805, 7.685], [4.09, 7.516, 8.764], [7.354, 10.024, 5.602], [9.135, 0.554, 12.269], [2.474, 3.592, 10.128], [1.088, 2.855, 9.79], [10.402, 6.494, 5.868], [3.825, 9.968, 22.806], [9.081, 9.963, 22.818], [4.971, 1.215, 23.24], [0.258, 1.48, 17.833], [9.866, 10.051, 17.397], [0.045, 2.963, 21.422], [6.939, 6.403, 17.454], [5.297, 6.467, 21.421], [4.967, 4.718, 23.235], [1.409, 11.368, 16.268], [3.821, 6.464, 22.806], [7.827, 2.963, 21.235], [0.07, 10.028, 15.317], [1.162, 1.215, 21.704], [6.579, 4.801, 19.564], [0.268, 8.146, 17.92], [9.188, 8.342, 19.245], [8.082, 6.521, 19.124], [0.048, 9.965, 21.423], [7.822, 6.467, 21.234], [9.051, 1.464, 18.938], [9.059, 4.575, 19.259], [0.662, 3.818, 14.832], [1.157, 8.214, 21.7], [5.446, 4.948, 17.693], [0.12, 4.709, 18.07], [6.69, 8.185, 19.496], [2.531, 1.22, 23.179], [2.353, 4.679, 15.904], [-0.276, 8.209, 23.233], [2.82, 6.261, 19.139], [4.967, 8.215, 23.237], [3.9, 4.472, 18.886], [1.271, 1.288, 19.457], [7.785, 1.215, 23.197], [5.783, 8.266, 17.561], [3.822, 2.964, 22.808], [1.543, 3.249, 17.531], [2.57, 6.461, 21.217], [4.308, 4.636, 16.008], [1.158, 4.713, 21.701], [2.576, 9.976, 21.218], [1.727, 5.96, 17.364], [5.302, 9.968, 21.426], [7.67, 2.979, 19.166], [4.48, 6.744, 18.15], [2.528, 4.716, 23.174], [9.079, 2.961, 22.818], [0.042, 6.462, 21.418], [9.336, 8.742, 14.437], [7.782, 8.216, 23.191], [6.413, 4.716, 21.717], [-0.276, 4.712, 23.236], [4.09, 9.18, 17.632], [2.575, 2.963, 21.217], [9.784, 1.401, 14.892], [2.528, 8.217, 23.169], [6.643, 1.262, 19.61], [8.095, 10.116, 19.129], [6.545, 3.19, 17.464], [9.076, 6.461, 22.817], [6.708, 5.449, 14.346], [7.781, 4.714, 23.191], [7.831, 9.973, 21.236], [3.131, 10.322, 16.428], [-0.272, 1.212, 23.238], [1.536, 7.917, 19.379], [6.417, 1.216, 21.721], [1.26, 8.75, 16.294], [5.301, 2.965, 21.427], [6.412, 8.216, 21.718], [1.325, 4.83, 19.636], [6.15, 8.384, 15.563], [7.638, 1.711, 13.268], [3.008, 2.574, 19.066], [9.871, 8.937, 12.31], [9.09, 5.802, 13.414], [2.271, 6.008, 14.575], [3.422, 8.953, 14.673], [2.75, 7.79, 12.264], [4.424, 6.032, 13.791], [9.614, 3.151, 16.899], [4.39, 0.786, 15.281], [7.622, 7.427, 14.393], [5.901, 1.256, 16.779], [6.925, 0.763, 14.904], [3.941, 1.302, 17.735], [9.682, 6.472, 17.627], [6.907, 10.023, 17.586], [5.424, 9.917, 14.08], [0.91, 5.393, 12.946]]}, "run_times": ["melt and quench of 2 cells with the learned potential PET-MAD, 64 runs (163 atoms): 2,431 to 6,362 s each on 4 vCPUs (AMD EPYC, Intel Xeon).", "r²SCAN relaxation, 128 runs (163 atoms): 152 to 1,458 s each on 16 vCPUs (AMD EPYC, Intel Xeon).", "HSE06 single point, 4 runs (163 atoms): 861 to 1,273 s each on 16 vCPUs (AMD EPYC, Intel Xeon)."]}